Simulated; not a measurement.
{"formula": "Pt5Se4", "space_group": "P2_1/c", "property": "relaxed structure and ground state", "method": {"name": "LDA", "program": "dft", "in_general": "The crystal is relaxed with density functional theory in a plane-wave PAW code, using LDA, the local density approximation, with spin. DFT starts from a learned potential's guess (PET-MAD or PET-OMat) where that lies near the starting structure, and from the starting structure too where the guess goes far. A few collinear magnetic orders are tried wherever a moment survives, and the relaxation keeps the starting symmetry unless such an order lowers it. All this is at 0 K, for perfectly ordered crystals, without zero-point energy, spin–orbit coupling, a Hubbard U or long-range dispersion forces.", "caveats": ["Its PAW files were made for PBE, and in tests two programs' LDA formation energies typically differed by 0.01 eV per atom, and by 0.02 in oxides."]}, "structure": {"cell": {"a": 6.53, "b": 4.594, "c": 11.019, "beta": 101.38}, "sites": [["Pt", "2a", 0, 0, 0], ["Pt", "4e", 0.2229, 0.1635, 0.6741], ["Pt", "4e", 0.3316, 0.6669, 0.0022], ["Se", "4e", 0.0892, 0.1359, 0.3612], ["Se", "4e", 0.485, 0.5376, 0.3555]], "relaxed_in": "LDA", "starting_structure": "a measured one from the Crystallography Open Database", "before_relaxation": {"space_group": "P2_1/c", "cell": {"a": 6.577, "b": 4.61, "c": 11.122, "beta": 101.59}, "sites": [["Pt", "2a", 0, 0, 0], ["Pt", "4e", 0.223, 0.163, 0.674], ["Pt", "4e", 0.331, 0.67, 0.003], ["Se", "4e", 0.089, 0.132, 0.364], ["Se", "4e", 0.491, 0.532, 0.359]]}}, "values": {"volume_Å3_per_atom": 18.0, "density_g_per_cm3": 13.23, "formation_energy_eV_per_atom": -0.335, "band_gap_eV": 0.0, "magnetic_order": "none"}, "measured": ["Measured at an unlisted temperature: a = 6.577 Å, b = 4.610 Å, c = 11.122 Å and β = 101.59° (Matković and Schubert, Journal of the Less Common Metals, 1977; COD 9012387). The relaxed volume is 1.9% smaller. In the measured cell, the relaxed fractional coordinates put every atom within 0.06 Å of its measured place."], "notes_on_the_results": {"notes": ["Relaxed Pt₅Se₄: space group P2_1/c, 18 atoms in the primitive cell, 18.00 Å³ per atom, 13.23 g/cm³", "Neighbours: Pt1 has 2 Se at 2.41 Å and 4 Pt (2 at 2.65 and 2 at 2.66 Å). Pt2 has 4 Se at 2.42 to 2.56 Å and 2 Pt at 2.63 and 2.66 Å [PtSe₄, with angles of 77 to 163°; 1 more Se at 3.39 Å]. Pt3 has 3 Se (1 at 2.43, 1 at 2.46 and 1 at 2.47 Å) and 3 Pt (1 at 2.63, 1 at 2.65 and 1 at 2.69 Å). Se1 has 4 Pt (1 at 2.41, 2 at 2.43 and 1 at 2.56 Å). Se2 has 4 Pt at 2.42 to 2.54 Å.", "Formation energy: −0.335 eV per atom, from fcc Pt (space group Fm-3m) and trigonal Se (space group P3_121).", "Magnetism: no moments. No lower state came from starting with parallel spins.", "Band gap (LDA): none, so it is a metal. The density of states at the Fermi level, averaged over about 0.1 eV, is 0.31 per eV per atom."]}, "run_times": {"this_calculation": ["LDA single point, 2 runs (18 atoms): 15 s (36 k-points, spin-polarised) and 16 s (120 k-points, light settings) on 4 vCPUs (AMD EPYC).", "LDA single point, 3 runs (18 atoms): from 10 s to 23 s (both of those: 120 k-points, spin-polarised, light settings) on 16 vCPUs, summing to 46 s.", "LDA relaxation, 2 runs (18 atoms): 24 s (288 k-points, 5 steps) and 37 s (120 k-points, 6 steps) on 16 vCPUs.", "LDA single point with band energies (18 atoms, 150 k-points, bands at 213 k-points): 49 s on 16 vCPUs (Intel Xeon).", "Together these used 44 vCPU-minutes."]}}